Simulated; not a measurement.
{"fragment": "I", "formula": "I", "face": "NbSi₂(10-12)", "about": "Part of a network of reactions for the thermal atomic layer deposition of NbSi2 on itself. The slab was cut from the crystal at rev-vdW-DF2's lattice (a = 4.810, c = 6.607 Å), and is 7.6 Å thick, with its lowest 52% of atoms held and Si outermost. In rev-vdW-DF2 it had the lowest surface energy, by only 1 to 3%, of 24 endings of 6 low-index faces that aren't polar, each in its smallest cell, at chemical potentials midway between those of the film's equilibria with its two neighbouring solids. In rev-vdW-DF2's tests of this slab with Cl, CO and an adatom, a finer k-mesh than the energies' moved an energy of adsorption by up to 0.006 eV (0.5%), a wider cell (where the site was the same) by 0.01 eV (1.0%), and more held layers by 0.03 eV (2.5%), where the percentages are of those energies' mean size.", "method": "Plane-wave PAW DFT. rev-vdW-DF2 made the structures and vibrations, from starts that learned potentials proposed, and r²SCAN+rVV10, optB88-vdW and RPBE are single points on those structures. optB88-vdW is close kin to rev-vdW-DF2, so their agreement shows little, and RPBE has no dispersion, so it binds large fragments too weakly. A star marks what is adsorbed. Each fragment is alone in its cell on a clean face, where a film that grows is crowded and rough. Energies are electronic, with no zero-point energy unless they say so. The slab is Nb27Si60, with its lowest 45 atoms held, in a cell of 1.53 nm² by 22.5 Å, with a dipole correction. Its k-mesh is 2×2 shifted for structures and 3×3 shifted for energies, which are extrapolated from a Gaussian smearing of 0.2 eV. Each energy had a search for lower electronic states. rev-vdW-DF2's also tested for a magnet, and the other methods have spin only where it found one. Free molecules and solids were relaxed in rev-vdW-DF2 too, in cells and meshes of their own, and each method has one cutoff for them and the slab. Atoms count as bonded within 1.22 times the sum of their covalent radii plus 0.1 Å, and hollows of different stacking aren't told apart. Wavenumbers are with the slab held still, so by the reduced mass the stretch of a bond to one of its atoms is too low, by up to about half where that atom is much the lighter.", "search": "The learned potential PET-MAD relaxed 32 starts, which were made by docking it at random sites. Another learned potential relaxed 48 more starts. DFT relaxed 5 of the proposed structures.", "known_errors": ["Against 9 binding energies of H, O and small molecules on Ru, Rh and Ir, derived from measurements, the mean absolute error was 0.33 eV (29% of the mean size) in rev-vdW-DF2, 0.49 (43%) in r²SCAN+rVV10, 0.33 (29%) in optB88-vdW and 0.29 (25%) in RPBE. In rev-vdW-DF2, all of them were too strong. RPBE's error is mostly that of NH₃ and two alkanes, which it binds too weakly or not at all. In rev-vdW-DF2, 7 differences between them of over 0.2 eV (0.61 on average) were 25% off, and 100% had the right sign. So rev-vdW-DF2 missed our pass mark (0.2 eV and 25%, with differences under 50% off and 85% right in sign). Trends between faces are barely tested. No measured case had a halogen, a precursor or a large ligand, or was on Mo or a compound.", "A random 75 early fragments were searched again, about three times as hard and from another seed. In rev-vdW-DF2 that found a state over 0.1 eV lower (3% of a mean formation energy) in 6 of them, by at most 0.8 eV. The larger ones among them had had about 50 to 65 starts on PET-MAD, where later ones have 112."], "adsorption_energy_eV": {"reaction": "I(g) → I*", "unpaired_electrons_in_the_gas": 1, "rev-vdW-DF2": -2.82, "r²SCAN+rVV10": -2.89, "optB88-vdW": -2.77, "RPBE": -2.25, "range": "0.64 eV, 24% of their mean size (0.12 eV without RPBE)", "signs": "agree"}, "formation_energy_eV": {"reaction": "HI(g) → I* + 0.5 H2(g)", "rev-vdW-DF2": -1.69, "r²SCAN+rVV10": -1.8, "optB88-vdW": -1.69, "RPBE": -1.22, "range": "0.58 eV, 36% of their mean size (0.11 eV without RPBE)", "signs": "agree"}, "desorption": {"about": "Whole, by detailed balance with an ideal gas, assuming that every collision sticks with no barrier, on 15 sites a nm². It may react sooner. The adsorbate's atoms vibrate harmonically on a rigid slab, with imaginary modes and those under 50 cm⁻¹ raised to that, which understates the entropy of what is loosely bound.", "°C": [200, 300, 400], "rev-vdW-DF2_zero_point_change_on_adsorbing_eV": 0.02, "free_energy_of_adsorption_at_10_Pa_eV": {"rev-vdW-DF2": [-1.82, -1.61, -1.4], "r²SCAN+rVV10": [-1.89, -1.68, -1.48], "optB88-vdW": [-1.77, -1.56, -1.36], "RPBE": [-1.25, -1.05, -0.84]}, "log10_rate_constant_per_s": {"rev-vdW-DF2": [-15.5, -10.3, -6.7], "r²SCAN+rVV10": [-16.3, -11.0, -7.3], "optB88-vdW": [-15.0, -9.9, -6.4], "RPBE": [-9.5, -5.4, -2.5], "range": [6.8, 5.6, 4.8], "range_without_RPBE": [1.3, 1.1, 0.9]}}, "in_rev-vdW-DF2": {"bonded": "I to 1 Nb and 1 Si", "bonds_to_the_slab_Å": {"I1–Si(s)": [2.59], "I1–Nb(s)": [2.96]}, "bader_charge_e": -0.4, "work_function_eV": {"clean": 4.98, "with_it": 4.83}, "d_band_centre_of_the_bonded_atoms_when_clean_eV": 0.64, "largest_move_of_a_slab_atom_Å": 0.18, "wavenumbers_cm-1": "39 72 121", "poses_and_their_eV_above_it_on_the_structures_mesh": [["I to 1 Nb and 1 Si", 0.0], ["I to 1 Nb and 1 Si", 0.04], ["I to 2 Nb and 1 Si", 0.11], ["I to 1 Nb and 1 Si", 0.13]], "structure_Å": "I1 0.00 0.00 1.97; Nb(s) 1.24 0.20 -0.71; Si(s) -1.16 -1.08 -0.08"}, "run_times": ["a search for a fragment's poses with the learned potential PET-MAD (88 atoms): 99 s on 16 vCPUs (AMD EPYC).", "relaxations with a learned potential, and not DFT (88 atoms): 16 s on one shared H100.", "rev-vdW-DF2 relaxation of a slab, 6 runs (87 to 88 atoms): 33 to 96 s each on 16 vCPUs (AMD EPYC).", "rev-vdW-DF2 single point on a slab, with a search for lower electronic states, 3 runs (87 to 88 atoms): 16 to 216 s each on 16 vCPUs (AMD EPYC).", "r²SCAN+rVV10 single point on a slab, with a search for lower electronic states, 2 runs (87 to 88 atoms): 99 to 126 s each on 16 vCPUs (AMD EPYC).", "optB88-vdW single point on a slab, with a search for lower electronic states, 2 runs (87 to 88 atoms): 36 to 50 s each on 16 vCPUs (AMD EPYC).", "RPBE single point on a slab, with a search for lower electronic states, 2 runs (87 to 88 atoms): 30 to 31 s each on 16 vCPUs (AMD EPYC).", "rev-vdW-DF2 force constants of an adsorbate by finite differences in the DFT code (88 atoms): 83 s on 16 vCPUs (AMD EPYC)."]}